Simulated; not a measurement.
{"formula": "C12H6Li2O4", "space_group": "P2_1/c", "property": "Bader charges", "method": {"name": "r²SCAN+rVV10, with Bader's analysis of the density", "program": "our DFT code", "known_error": "In our tests on over 100 crystals, our DFT code's and VASP's mean charges of an element differed by 0.01 e in the median, and by about 0.3 e at most, in perchlorates, where our DFT code's match a calculation with all the electrons."}, "notes": ["Sites are numbered by element in the order of the structure's list, and are given only where an element's atoms differ by 0.05 e or more.", "A Bader charge is not an oxidation state: in a salt it's usually smaller, and in an alloy it also counts how the atoms share the space.", "Our own script averages the atoms' charges, and gives any maximum of the density on a bond between two like atoms of a non-metal or metalloid to those atoms.", "The remaining notes are on the crystal's structure and ground state.", "The gap in r²SCAN+rVV10 is typically 20 to 30% too narrow, by our tests."], "caution": "The crystal's structure or ground state is in some doubt; see the notes after the results.", "structure": {"cell": {"a": 10.192, "b": 5.347, "c": 8.355, "beta": 100.76}, "sites": [["Li", "4e", 0.014, 0.1144, 0.147], ["H", "4e", 0.2732, 0.1774, 0.208], ["H", "4e", 0.2979, 0.6449, 0.4416], ["H", "4e", 0.497, 0.0545, 0.1673], ["C", "4e", 0.1401, 0.611, 0.1127], ["C", "4e", 0.2713, 0.5258, 0.0759], ["C", "4e", 0.3281, 0.2032, 0.6391], ["C", "4e", 0.3415, 0.6792, 0.9892], ["C", "4e", 0.4533, 0.2288, 0.1177], ["C", "4e", 0.4711, 0.6146, 0.9668], ["O", "4e", 0.0776, 0.0351, 0.6913], ["O", "4e", 0.1005, 0.6716, 0.5683]], "relaxed_in": "r²SCAN+rVV10", "starting_structure": "a measured one from the Crystallography Open Database"}, "values": {"mean_charges_e": {"Li": 0.91, "H": 0.08, "C": 0.26, "O": -1.35}, "charges_of_unlike_sites_e": {"C1": 1.73, "C2": -0.04, "C3": -0.04, "C4": -0.04, "C5": -0.04, "C6": -0.02}, "mean_basin_volumes_Å3": {"Li": 3.2, "H": 5.6, "C": 9.4, "O": 17.6}}, "ground_state": {"method": "r²SCAN+rVV10", "program": "our DFT code", "energy_above_hull_meV_per_atom": 140, "magnetic_order": "none"}, "notes_on_the_results": {"notes": ["The remaining notes are on the crystal's structure and ground state.", "Its volume ends 5% smaller than in the measured structure from which it began."]}, "run_times": {"this_property": ["Our DFT code, r²SCAN+rVV10 single point with Bader charges (48 atoms, 96 k-points): 30 s on 16 vCPUs (AMD EPYC)."]}}